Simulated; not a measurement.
{"formula": "FeS2", "space_group": "Pa-3", "property": "the gap, split-off energies, and Rashba and valley splittings of an insulator", "method": {"name": "a study of the band edges with spin–orbit coupling, starting from the crystal as relaxed in r²SCAN", "program": "dft", "settings": {"functional": "r2SCAN"}, "run_in": "r²SCAN with spin–orbit coupling", "as_run": ["The DFT code calculated the crystal again in r²SCAN with spin–orbit coupling, self-consistently and with no atom moved."], "in_general": "The DFT code finds the band edges self-consistently with spin–orbit coupling, on the ground state's structure. A Rashba or other linear coefficient is half the slope at which the spins' branches part, from where time reversal joins them. In r²SCAN, split-off energies lie typically 5% under the measurements in Carrier and Wei (arXiv:cond-mat/0403409). One giant Rashba splitting matches Sakano's photoemission (arXiv:1205.3005). The gaps are too narrow. The DFT code gives the levels and spins. Our own scripts take their differences and slopes, and take the crystal field out of a split-off energy by Hopfield's model."}, "notes": ["The DFT code calculated the crystal again in r²SCAN with spin–orbit coupling, self-consistently and with no atom moved.", "The crystal has an inversion, which with time reversal keeps every level twofold, so no band's spins are split."], "structure": {"cell": {"a": 5.403}, "sites": [["Fe", "4a", 0, 0, 0], ["S", "8c", 0.385, 0.385, 0.385]], "relaxed_in": "r²SCAN", "starting_structure": "a measured one from the Crystallography Open Database"}, "values": {"band_gap_with_spin–orbit_coupling_in_r²SCAN_in_eV": 0.91, "split-off_energy_of_the_valence_edge_in_r²SCAN_in_eV": null, "spin_splitting_at_the_valence_edge_in_r²SCAN_in_meV": 0, "linear_coefficient_of_the_valence_edge's_spin_splitting_in_r²SCAN_in_eV_Å": 0, "share_of_Rashba's_pattern_in_the_valence_edge's_spins_in_r²SCAN_in_%": 0, "share_of_the_valence_edge's_spins_on_one_axis_in_r²SCAN_in_%": null, "overall_share_of_the_valence_edge's_spins_on_one_axis_in_r²SCAN_in_%": null, "split-off_energy_of_the_conduction_edge_in_r²SCAN_in_eV": null, "spin_splitting_at_the_conduction_edge_in_r²SCAN_in_meV": 0, "linear_coefficient_of_the_conduction_edge's_spin_splitting_in_r²SCAN_in_eV_Å": 0, "share_of_Rashba's_pattern_in_the_conduction_edge's_spins_in_r²SCAN_in_%": 0, "share_of_the_conduction_edge's_spins_on_one_axis_in_r²SCAN_in_%": null, "overall_share_of_the_conduction_edge's_spins_on_one_axis_in_r²SCAN_in_%": null, "valley_splitting_of_the_valence_edge_in_r²SCAN_in_meV": 0}, "notes_on_the_results": {"notes": ["Band gap with the coupling: 0.91 eV, indirect, from a point near k = (0.45, 0, 0) to Γ, against 0.91 eV without it. At the conduction edge's k-point the direct gap is only 62 meV wider. Here k is in the reciprocal axes of the conventional cell.", "Without the coupling, neither edge is a threefold level that lies clear of the other bands, so no split-off energy is given."]}, "run_times": {"this_calculation": ["r²SCAN+SOC single point with band energies (12 atoms, 5×5×5 k-mesh, with a search for the band edges over many further k-points): 70 s on 16 vCPUs (Intel Xeon)."]}}